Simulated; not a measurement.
{"formula": "GaAl3N4", "space_group": "Pmn2_1", "property": "Bader charges", "method": {"name": "r²SCAN, with Bader's analysis of the density", "program": "our DFT code", "known_error": "In our tests on over 100 crystals, our DFT code's and VASP's mean charges of an element differed by 0.01 e in the median, and by about 0.3 e at most, in perchlorates, where our DFT code's match a calculation with all the electrons."}, "notes": ["A Bader charge is not an oxidation state: in a salt it's usually smaller, and in an alloy it also counts how the atoms share the space.", "Our own script averages the atoms' charges, and gives any maximum of the density on a bond between two like atoms of a non-metal or metalloid to those atoms.", "The remaining notes are on the crystal's structure and ground state.", "The gap in r²SCAN is typically 20 to 30% too narrow, by our tests."], "values": {"mean_charges_e": {"Ga": 1.64, "Al": 2.49, "N": -2.27}, "mean_basin_volumes_Å3": {"Ga": 9.1, "Al": 3.8, "N": 16.2}}, "structure": {"cell": {"a": 6.248, "b": 5.41, "c": 5.039}, "sites": [["Ga", "2a", 0, 0.1661, 0], ["Al", "2a", 0, 0.8314, 0.4996], ["Al", "4b", 0.2499, 0.3339, 0.4995], ["N", "2a", 0, 0.1651, 0.3899], ["N", "2a", 0, 0.8248, 0.876], ["N", "4b", 0.2444, 0.6631, 0.3758]], "relaxed_in": "r²SCAN", "starting_structure": "a calculated one from the Alexandria database"}, "ground_state": {"method": "r²SCAN", "program": "our DFT code", "energy_above_hull_meV_per_atom": 2, "magnetic_order": "none"}, "run_times": {"this_property": ["Our DFT code, r²SCAN single point with Bader charges (16 atoms, 240 k-points): 22 s on 4 vCPUs (AMD EPYC)."]}}